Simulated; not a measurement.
{"formula": "Pd3Cu2B", "space_group": "Cmmm", "property": "electric field gradients and quadrupole couplings", "method": {"name": "r²SCAN", "program": "our DFT code", "known_error": "In our tests on 74 crystals, 83 quadrupole couplings of various elements lay typically 10% from the measured ones, and within 25% four times in five, though small ones can be far off."}, "notes": ["The gradients are for atoms at rest. Vzz is the tensor's principal value of largest size. A coupling is the size of eQVzz/h, for the isotope's tabulated quadrupole moment Q (Stone, IAEA, INDC(NDS)-0833, 2021). A site's number counts its element's sites in the structure's order."], "caution": "Some of these results are doubtful; see the notes after them.", "structure": {"cell": {"a": 4.215, "b": 13.045, "c": 2.778}, "sites": [["Pd", "2a", 0, 0, 0], ["Pd", "4j", 0, 0.3773, 0.5], ["Cu", "4i", 0, 0.2, 0], ["B", "2b", 0.5, 0, 0]], "relaxed_in": "r²SCAN", "starting_structure": "a calculated one from the Alexandria database"}, "values": {"sites": {"Pd1": {"Vzz_1e21_V_per_m2": 4.1, "asymmetry": 0.49, "isotope": "105Pd", "quadrupole_coupling_size_MHz": 65.4, "highest_NQR_line_MHz": 18.8}, "Pd2": {"Vzz_1e21_V_per_m2": 4.87, "asymmetry": 0.71, "isotope": "105Pd", "quadrupole_coupling_size_MHz": 77.8, "highest_NQR_line_MHz": 21.6}, "Cu": {"Vzz_1e21_V_per_m2": 1.0, "asymmetry": 0.59, "Vzz_axis": "along c", "isotope": "63Cu", "quadrupole_coupling_size_MHz": 5.32, "highest_NQR_line_MHz": 2.81}, "B": {"Vzz_1e21_V_per_m2": -0.41, "asymmetry": 0.78, "isotope": "11B", "quadrupole_coupling_size_MHz": 0.401, "highest_NQR_line_MHz": 0.22}}}, "ground_state": {"method": "r²SCAN", "program": "our DFT code", "energy_above_hull_meV_per_atom": 100, "magnetic_order": "none"}, "notes_on_the_results": {"notes": ["By Löwdin's projections, Cu's d orbitals hold 9.80 electrons, and dxy + dx²−y² − (dxz + dyz)/2 − dz² is −0.03, with z along the axis of Vzz. These counts move charge from anions to cations, so they compare only between sites with like neighbours, and to about 0.03 electron. A positive imbalance makes Vzz more positive, but uneven p orbitals, which aren't counted, often outweigh it.", "The gradient at Pd1 and Pd2 is what is left of large parts that cancel. In our repeats of gradients over 0.3 × 10²¹ V/m² that passed our other checks, our DFT code's and VASP's sizes differed by over a quarter at 3 of 36 sites of Pd and 12 of 55 of Pt.", "At Pd1, Pd2 and B, a coarser mesh of k-points may change the gradient by up to a quarter, or by 0.04 × 10²¹ V/m² where it is small."]}, "run_times": {"this_property": ["Our DFT code, r²SCAN single point with electric field gradients (6 atoms, 5,120 k-points): 30 s on 16 vCPUs (Intel Xeon).", "Our DFT code, r²SCAN single point with electric field gradients (6 atoms, 2,496 k-points): 82 s on 4 vCPUs (Intel Xeon).", "Our DFT code, r²SCAN single point (6 atoms, 1,188 k-points): 50 s on 4 vCPUs (Intel Xeon).", "Together these used 17 vCPU-minutes."]}}